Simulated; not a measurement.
{"property": "cleavage", "host": "MoC", "host_structure": "WC-type", "plane": "(1 1 -2 0)", "series": ["The cleavage of WC-type MoC", "The cleavage of WC-type crystals on (1 1 -2 0)"], "definition": "The work of separation is the energy to part the crystal at a cut, per unit area, and so is the sum of the two new faces' energies. The rigid one moves the two sides apart with no atom relaxed, and the traction is its slope with the opening. The cut is the one with the lowest relaxed work that was found in the plane's own cell, and the lowest work also counts any wider cell that was searched. Griffith's toughness is the stress intensity at which a sharp mode-I crack on this plane releases the lowest work, by anisotropic elasticity in plane strain. It is given as a range over the directions of the crack's front. It leaves out lattice trapping and plastic flow, so a ductile metal's real toughness is far higher. The z axis is the plane's normal, so a slab's upper face is (1 1 -2 0).", "method": "r²SCAN in VASP 6.6.1 (a patched build), on 22 atoms that are 16.0 Å thick, in a cell of 2.82 × 5.04 Å, with about 12.5 Å of vacuum once they're apart. The learned potential PET-MAD ranked 2 cuts of the plane's own cell, and searched the lowest for other forms, in 34 relaxations from shakes and bursts of heat. It searched 3 doubled cells likewise, for reconstructions and stepped cuts, in 984 more. r²SCAN then relaxed the starts that are listed, and every value and structure here is DFT's. No atom was added or removed, and a reconstruction of a longer period would be missed. Proposed forms in which a layer peels off were left out, since in a metastable crystal they begin another phase. So were clean faces on which the search's heat or hard shakes had put an atom on another element's site, or sunk one metal below another, which takes diffusion. The slab's middle, with 6 of its atoms, was held as in the crystal. The rest was relaxed on 50 k-points, and the energy is on 150 k-points, with Methfessel–Paxton smearing of 0.2 eV and, where its faces differ, a dipole correction. A relaxation had that only if the slab has a gap and its two vacuum levels differ by over 1 eV. The closed cell has the same points in the plane, and its cut was opened by lengthening its third vector, with fewer points along that as it opens, which can move the curve's tail by up to 3% of the work. All values are from plane waves to 600 eV and the PAW datasets Mo_sv_GW and C_GW_new. Stresses were corrected for the basis's Pulay stress. Moments, parallel on each face, were tried on any d elements among the atoms that lose bonds, and then also on any C or N that loses about three or more. A magnetic state is given if it's over 4 meV lower, so where moments are just setting in, a traction can be too high by a few per cent of the peak. PBEsol, RPBE and r²SCAN+rVV10 repeated the key energies, and the traction at r²SCAN's peak, as single points on its structures, strained to their own lattices, but for r²SCAN+rVV10, which is on r²SCAN's. The other functionals had the starting moments of r²SCAN's magnetic states, and tried no others. Bader's charges are from critic2. Neighbours are listed out to 2.68 Å, or to 1.22 times the nearest one's distance if that is more, and gaps are those on the k-mesh. There is no spin–orbit coupling, zero-point motion or temperature.", "known_errors": "The main method missed its check against published measurements, most of them taken from abstracts or at second hand: Griffith's toughness was off by 64% (1.3 MPa√m) at the median of 12 measured planes of metallic crystals, and too low in 9, as plastic flow adds to the real one, and the order was right in 60% of the pairs whose measurements differ by over 30%. The plane of lowest toughness was one that is seen to cleave most readily in 36 of 47 crystals. In a sample of planes, a finer k-mesh or a thicker slab moved the work by under 1%, but by 3% where a face reconstructs deeply. Single points in a second code, our DFT code, on the same structures gave most works within 2%, and all within about 4%. With dispersion a slab still attracts its images: twice the vacuum raised such functionals' works by up to 0.013 J/m², which is 3% of a layered crystal's. A harder search of the wider cells was then added wherever a wider form competes, except in metallic elements, but such a plane may have a still lower one. The traction is that of the cut of the lowest rigid work, and on the learned potential another cut's peak is over 10% lower in 4% of planes.", "rigid_work_of_separation_J_per_m2": {"r2SCAN": 8.13, "PBEsol": 8.46, "RPBE": 7.08, "r2SCAN+rVV10": 8.87}, "relaxed_work_of_separation_J_per_m2": {"r2SCAN": 7.12, "PBEsol": 7.5, "RPBE": 6.14, "r2SCAN+rVV10": 7.86}, "agreement_on_the_lowest_work": "The methods span 1.72 J/m², or 24% of their mean size.", "peak_traction_GPa": {"r2SCAN": 61.0, "PBEsol": 63.4, "RPBE": 55.5, "r2SCAN+rVV10": 62.9}, "agreement_on_the_traction": "The methods span 7.9 GPa, or 13% of their mean size.", "opening_at_the_peak_r2SCAN_ang": 0.54, "Griffith_toughness_r2SCAN_MPa_sqrt_m": [2.03, 2.15], "stiffness_along_the_normal_r2SCAN_GPa": 651, "cut": {"bonds_broken_in_the_cell": "4 Mo–C of 2.19 Å", "outermost_atoms": "1 Mo + 1 C on both faces", "gap_between_its_atomic_planes_ang": 1.46, "bonds_broken_per_nm2": 28.1, "rigid_work_per_broken_bond_r2SCAN_eV": 1.8}, "perfect_crystal_r2SCAN": {"space_group": "P-6m2 (187)", "conventional_cell_to_which_the_indices_refer": {"a_ang": 2.912, "c_ang": 2.818, "gamma": 120.0}, "atoms": [{"element": "Mo", "neighbours_ang": "6 C at 2.193", "bader_charge_e": 1.32}, {"element": "C", "neighbours_ang": "6 Mo at 2.193", "bader_charge_e": -1.32}]}, "rigid_opening_r2SCAN": {"columns": ["opening_ang", "energy_J_per_m2", "traction_GPa"], "rows": ["0 | 0.0 | -0.08", "0.15 | 0.271 | 33.5", "0.3 | 0.929 | 52.1", "0.45 | 1.78 | 60.0", "0.54 | 2.326 | 61.0", "0.6 | 2.691 | 60.5", "0.8 | 3.852 | 54.7", "1.05 | 5.073 | 43.3", "1.4 | 6.294 | 26.6", "1.9 | 7.211 | 12.1", "2.6 | 7.758 | 4.74", "3.6 | 8.031 | 1.33", "apart | 8.128 | –"]}, "starts_on_the_coarser_mesh_r2SCAN": [{"start": "the rigid cut", "work_J_per_m2": 7.12, "ended": "as the one given"}, {"start": "a shake of the best", "work_J_per_m2": 7.12}], "relaxed_slab_r2SCAN": {"work_function_eV": 4.2, "outermost_atoms_of_either_face": [{"element": "Mo", "depth_ang": 0.0, "moved_outwards_ang": -0.1, "moved_sideways_ang": 0.07, "neighbours_ang": "2 C at 2.024, 2 C at 2.172", "bader_charge_e": 1.06}, {"element": "C", "depth_ang": 0.08, "moved_outwards_ang": -0.18, "moved_sideways_ang": 0.16, "neighbours_ang": "2 Mo at 2.024, 2 Mo at 2.145", "bader_charge_e": -1.13}, {"element": "C", "depth_ang": 1.36, "moved_outwards_ang": 0.0, "moved_sideways_ang": 0.03, "neighbours_ang": "4 Mo at 2.176, 2 Mo at 2.204", "bader_charge_e": -1.34}, {"element": "Mo", "depth_ang": 1.37, "moved_outwards_ang": -0.01, "moved_sideways_ang": 0.01, "neighbours_ang": "2 C at 2.145, 2 C at 2.181, 2 C at 2.193", "bader_charge_e": 1.38}], "structure": {"cell_ang": [[2.818, 0.0, 0.0], [0.0, 5.043, 0.0], [0.0, 0.0, 27.1]], "atoms_ang": ["Mo 0.000 2.449 6.347", "C -1.409 0.998 6.430", "Mo 0.000 5.057 7.714", "C -1.409 3.392 7.705", "Mo 0.000 7.576 9.166", "C -1.409 5.895 9.171", "Mo 0.000 10.087 10.612", "C -1.409 8.406 10.622", "Mo 0.000 12.608 12.073", "C -1.409 10.927 12.073", "Mo 0.000 15.129 13.529", "C -1.409 13.448 13.529", "Mo 0.000 17.651 14.985", "C -1.409 15.970 14.985", "Mo 0.000 20.173 16.445", "C -1.409 18.492 16.436", "Mo 0.000 22.705 17.892", "C -1.409 21.024 17.887", "Mo 0.000 25.229 19.344", "C -1.409 23.565 19.353", "Mo 0.000 27.664 20.711", "C -1.409 26.213 20.628"]}}, "run_times": ["r²SCAN relaxation of the crystal, in VASP (2 atoms): 367 s on 16 vCPUs (Intel Xeon).", "a search of cuts and their faces on the learned potential PET-MAD (22 atoms): 114 s on 16 vCPUs (AMD EPYC).", "r²SCAN relaxation of a slab, in VASP (22 atoms): 887 s on 32 vCPUs (AMD EPYC).", "r²SCAN trial of moments, in VASP (22 atoms): 1,439 s on 32 vCPUs (AMD EPYC).", "r²SCAN relaxation of a slab, from a shake, in VASP (22 atoms): 1,517 s on 32 vCPUs (AMD EPYC).", "r²SCAN single point of the closed cell, in VASP (22 atoms): 792 s on 32 vCPUs (AMD EPYC).", "r²SCAN single point of a slab, in VASP, 2 runs (22 atoms): 750 to 5,888 s each on 32 vCPUs (AMD EPYC, Intel Xeon).", "r²SCAN single point of a partly opened cut, in VASP, 11 runs (22 atoms): 461 to 927 s each on 32 vCPUs (AMD EPYC, Intel Xeon).", "PBEsol relaxation of the crystal, in VASP (2 atoms): 61 s on 16 vCPUs (AMD EPYC).", "PBEsol single point of the closed cell, in VASP (22 atoms): 363 s on 32 vCPUs (AMD EPYC).", "PBEsol single point of a slab, in VASP, 2 runs (22 atoms): 364 to 581 s each on 32 vCPUs (AMD EPYC).", "PBEsol single point of a partly opened cut, in VASP (22 atoms): 373 s on 32 vCPUs (AMD EPYC).", "RPBE relaxation of the crystal, in VASP (2 atoms): 98 s on 16 vCPUs (Intel Xeon).", "RPBE single point of the closed cell, in VASP (22 atoms): 343 s on 32 vCPUs (Intel Xeon).", "RPBE single point of a slab, in VASP, 2 runs (22 atoms): 345 to 743 s each on 32 vCPUs (AMD EPYC, Intel Xeon).", "RPBE single point of a partly opened cut, in VASP (22 atoms): 421 s on 32 vCPUs (AMD EPYC).", "r²SCAN+rVV10 single point of the closed cell, in VASP (22 atoms): 685 s on 32 vCPUs (AMD EPYC).", "r²SCAN+rVV10 single point of a slab, in VASP, 2 runs (22 atoms): 555 to 798 s each on 32 vCPUs (AMD EPYC).", "r²SCAN+rVV10 single point of a partly opened cut, in VASP (22 atoms): 733 s on 32 vCPUs (Intel Xeon).", "a search of faces in a wider cell on the learned potential PET-MAD, 6 runs (44 atoms): 436 to 1,016 s each on 16 vCPUs (AMD EPYC, Intel Xeon).", "r²SCAN phonons and stiffness of the unstrained crystal, in VASP (32 atoms): 3,081 s on 32 vCPUs (AMD EPYC)."]}